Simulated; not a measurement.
{"formula": "CuCr2PuO8", "space_group": "Cmmm", "property": "relaxed structure and formation energy", "method": {"name": "r²SCAN+U (U = 1 eV on Cr)", "program": "dft", "known_error": "On oxides and halides with a U in our tests, it missed measured formation enthalpies by 0.03 eV per atom and volumes by 1% on average."}, "notes": ["A learned potential took the relaxation's first steps, and DFT finished it. No distortion of lower symmetry was looked for, except any that an order of spins or orbitals brings, so the crystal may be unstable against one.", "The values with spin–orbit coupling rest on a further run, with no atom moved and the spins started along c. All the others leave it out. With Pa to Cm we haven't tested the coupling's effect on the formation energy against measurement, and it can differ much between functionals and between programs.", "The hull is built from a list of measured and predicted phases of these elements, in the same method. Most of those were relaxed by a learned potential and then loosely by DFT, which in a few left the potential's cell as it was.", "The energies of the metals with a U, and of O₂, F₂ and Cl₂, each have a shift that is fitted to measured formation enthalpies.", "The density takes Pu's mass number as 244.", "The states at the Fermi level are averaged over about 0.1 eV.", "A label such as O1 counts that element's sites, in the structure's order.", "Our list of phases has no other structure of this formula, so none was compared.", "r²SCAN binds monovalent Cu in oxides too weakly against divalent Cu and the metal, by about 0.1 eV for each Cu atom in our test against measurement. So it makes Cu₂O unstable against CuO and Cu, though the real one is stable.", "A partly filled 5f shell has several states in r²SCAN, and a calculation can end in one that is up to 0.1 eV per atom above the lowest, with another gap and another ranking of the magnetic orders.", "The moments on plutonium are the spins alone, without the orbital moment, which opposes the spin and is usually as large or larger. The real moments on plutonium, and their order, may be quite different, or they may vanish.", "Plutonium has no stable isotope, so this crystal is radioactive.", "r²SCAN puts the filled 5f levels of plutonium too high and the empty ones too low, which can close a gap, and then makes its magnetic order unreliable.", "r²SCAN+U can choose the wrong magnetic order, or give one to a crystal that really has none."], "caution": "Some of these results are doubtful; see the notes after them.", "values": {"formation_energy_eV_per_atom": -2.021, "energy_above_hull_meV_per_atom": 99, "band_gap_eV": 0.0, "states_at_fermi_level_per_eV_per_atom": 0.38, "unenhanced_sommerfeld_coefficient_mJ_per_K2_per_mol_of_atoms": 0.9, "density_g_per_cm3": 6.88, "volume_Å3_per_atom": 10.85, "magnetic_order": "ferrimagnetic", "kind_of_order_is_decided_in_this_method": true, "net_moment_μB_per_formula_unit": 5.0, "formation_energy_with_spin_orbit_eV_per_atom": -2.062, "band_gap_with_spin_orbit_eV": 0.0, "states_at_fermi_level_with_spin_orbit_per_eV_per_atom": 0.37, "dimensions_of_bonding": 3, "is_polar": false, "nearest_neighbours_Å": {"Cr–O": 1.87, "Cu–O": 1.98, "Pu–O": 2.04}, "neighbours": {"Cu": "6 O (4 at 1.98 and 2 at 2.11 Å) [CuO₆ octahedron, angles 85 to 95°]", "Cr": "6 O (2 at 1.87, 2 at 1.93 and 2 at 1.98 Å) [CrO₆ octahedron, angles 76 to 101°]", "Pu": "6 O (4 at 2.04 and 2 at 2.11 Å) [PuO₆ octahedron, angles 82 to 98°]", "O1": "2 Cr at 1.87 Å (99° apart) and 1 Cu at 2.11 Å", "O2": "2 Cr at 1.98 Å and 1 Pu at 2.11 Å", "O3": "1 Cr at 1.93 Å, 1 Cu at 1.98 Å and 1 Pu at 2.04 Å"}, "shortest_distances_of_other_pairs_Å": {"Cr–Cr": 2.85, "Cu–Pu": 2.99, "Cu–Cr": 3.57, "Cr–Pu": 3.63}, "lowest_mixture_of_other_formulas": [{"formula": "CuCrO4", "space_group": "Cmcm", "share_of_atoms": 0.5, "formation_energy_eV_per_atom": -1.363, "structure_is_from": "the Materials Project"}, {"formula": "CrO2", "space_group": "P4_2/mnm", "share_of_atoms": 0.25, "formation_energy_eV_per_atom": -2.077, "structure_is_from": "the Materials Project"}, {"formula": "PuO2", "space_group": "Fm-3m", "share_of_atoms": 0.25, "formation_energy_eV_per_atom": -3.679, "structure_is_from": "the Materials Project"}], "energy_above_that_mixture_meV_per_atom": 99}, "structure": {"cell": {"a": 6.543, "b": 6.659, "c": 5.975}, "sites": [["Cu", "2a", 0, 0, 0], ["Cr", "4l", 0, 0.5, 0.2381], ["Pu", "2d", 0, 0, 0.5], ["O", "4i", 0, 0.3169, 0], ["O", "4j", 0, 0.3168, 0.5], ["O", "8o", 0.2051, 0, 0.243]], "relaxed_in": "r²SCAN+U (U = 1 eV on Cr)", "before_relaxation": {"source": "a calculated one from the Alexandria database", "space_group": "Cmmm", "cell": {"a": 6.685, "b": 6.691, "c": 6.078}, "sites": [["Cu", "2a", 0, 0, 0], ["Cr", "4l", 0, 0.5, 0.2399], ["Pu", "2d", 0, 0, 0.5], ["O", "4i", 0, 0.3124, 0], ["O", "4j", 0, 0.3118, 0.5], ["O", "8o", 0.2018, 0, 0.2512]]}}, "notes_on_the_results": {"notes": ["Through its 6 O, Cu shares edges with 2 Pu, and corners with 8 Cr. Through its 6 O, Cr shares edges with 2 Cr, and corners with 4 Cu and 4 Pu. Through its 6 O, Pu shares edges with 2 Cu, and corners with 8 Cr.", "The formation energy is relative to fcc Cu, Cr's fitted energy, distorted δ-Pu (not its usual form, antiferromagnetic in r²SCAN, unlike the real metal) and O₂'s fitted energy.", "Occupations of the d shells' natural orbitals, out of 1 for each spin, with U = 1 eV on Cr: Cr, majority 0.94, 0.83, 0.78, 0.38 × 2 and minority 0.29, 0.28, 0.13, 0.12, 0.10.", "The electrons with a U may settle in several states, and this is the lowest that a search found in this cell.", "The crystal comes out as a metal with its U, which suits insulators: a U favours moments, and an order of charges or orbitals that would open a gap can be missed."]}, "run_times": {"relaxation_and_ground_state": ["The learned potential PET-OMat, first guess at the structure, which DFT may not use (12 atoms): 8 s on 4 vCPUs (Intel Xeon).", "r²SCAN+U single point, 23 runs (12 atoms): from 15 s (72 k-points, spin-polarised) to 2.4 min (144 k-points, spin-polarised, light settings) on 4 vCPUs, summing to 23 min.", "r²SCAN+U single point, 45 runs (spin-polarised): from 20 s (12 atoms, 144 k-points, light settings) to 3.3 min (24 atoms, 90 k-points, light settings) on 16 vCPUs, summing to 59 min.", "r²SCAN+U search for the lowest filling of the orbitals, 2 runs (12 atoms, 3×3×3 k-mesh, spin-polarised, light settings): 16 to 24 s each on 4 vCPUs.", "r²SCAN+U relaxation, 3 runs (spin-polarised): from 2.2 min (12 atoms, 300 k-points, 9 steps) to 26 min (24 atoms, 144 k-points, 12 steps) on 16 vCPUs (Intel Xeon), summing to 43 min.", "r²SCAN+U relaxation (24 atoms, 144 k-points, spin-polarised, 13 steps): 36 min on 32 vCPUs (Intel Xeon).", "r²SCAN+U relaxation, with its SCF unconverged (24 atoms, 144 k-points, spin-polarised): 3.4 min on 16 vCPUs (Intel Xeon).", "r²SCAN+U single point with band energies, 2 runs (12 atoms, 720 k-points, spin-polarised): 63 s (bands at 11 k-points) and 2.5 min (bands at 272 k-points) on 16 vCPUs (Intel Xeon).", "r²SCAN+U single point with density of states (12 atoms, 180 k-points, 1,440-point k-mesh for the density of states, spin-polarised): 38 s on 16 vCPUs (Intel Xeon).", "r²SCAN+U+SOC single point with density of states (12 atoms, 180 k-points, 1,440-point k-mesh for the density of states): 3.6 min on 16 vCPUs (Intel Xeon).", "Together these used 51 vCPU-hours."]}}